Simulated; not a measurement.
{"formula": "Sr2Mn3Sb2O2", "space_group": "I4/mmm", "property": "surface energy and work function", "of": {"face": "(0 0 1)", "terminations": ["Sr, with MnO2 at 1.61 Å beneath it as cut", "Sb, with 2 Mn at 1.71 Å beneath it as cut"]}, "method": {"name": "r²SCAN on a slab", "program": "dft", "known_error": "In our r²SCAN tests on four faces of Fe and Ni, work functions were 0.25 to 1.0 eV too low, and Fe's mean surface energy matched measurement; other magnets' are untested."}, "notes": ["The slab was started in the crystal's magnetic order, and no other was tried at the face.", "The surface stress is rough: in our test on one face of a metal, it went from 0.8 to 1.9 N/m with the mesh and the thickness.", "The moments are sizes, for each element's outermost atoms, however deep those lie. Each is within a sphere whose radius is about 0.4 of its atom's shortest bond, so a change in that bond at the face changes the value by that alone.", "The cut breaks 22.4 Sr–Sb (3.44 Å) and 5.6 Mn–Sb (3.30 Å) bonds per nm², for the two new faces together.", "The slab's two sides differ, so its energy and stress are their means, and any pair of numbers is in the order of the terminations.", "The slab is bare and stoichiometric. A learned potential (PET-OMat) chose its cut and starting positions, from which r²SCAN relaxed it, with its middle held. A reconstruction may have been missed, and no other thickness was tried.", "The values leave out spin–orbit coupling.", "The remaining notes are on the crystal's structure and ground state.", "r²SCAN can give a metal moments that are too large, or that the real one lacks, and can choose the wrong order.", "r²SCAN's large moments on Mn made several metals' volumes over 5% too large in our tests."], "caution": "The crystal's structure or ground state is in some doubt; see the notes after the results.", "values": {"mean_surface_energy_J_per_m2": 1.15, "work_function_eV": [2.7, 5.64], "mean_tensile_surface_stress_averaged_over_directions_N_per_m": 1.8, "outer_atoms_move_out_from_slab_middle_A": [{"Sr": -0.06}, {"Sb": 0.02}], "moment_within_spheres_of_topmost_atoms_μB": [{"Mn": 3.83}, {"Mn": 4.06}], "their_moment_within_spheres_in_the_crystal_μB": [{"Mn": 3.97}, {"Mn": 4.02}]}, "structure": {"cell": {"a": 4.228, "c": 20.055}, "sites": [["Sr", "4e", 0, 0, 0.4199], ["Mn", "2a", 0, 0, 0], ["Mn", "4d", 0, 0.5, 0.25], ["Sb", "4e", 0, 0, 0.1648], ["O", "4c", 0, 0.5, 0]], "relaxed_in": "r²SCAN", "starting_structure": "a calculated one from the Materials Project", "slab": {"atoms": 18, "thickness_A": 20.1, "surface_cell": {"a": 4.21, "b": 4.24, "gamma": 90.0}}}, "ground_state": {"method": "r²SCAN", "program": "dft", "energy_above_hull_meV_per_atom": 0, "magnetic_order": "antiferromagnetic"}, "notes_on_the_results": {"notes": ["Another cut of this face gives 0.91 J/m², as the mean of its two sides.", "The remaining notes are on the crystal's structure and ground state.", "In its magnetic order, a distortion strains the crystal by up to 0.3% and shifts atoms by up to 0.01 Å, which is averaged out in the structure that is given."]}, "run_times": {"this_property": ["The learned potential PET-OMat, first guess at the structure, which DFT may not use (18 atoms): 11 s on 4 vCPUs (AMD EPYC).", "The learned potential PET-OMat, screening and relaxations of candidate slabs, 5 runs: from 12 s (at most 96 atoms) to 2.4 min (at most 96 atoms, 1 face) on 16 vCPUs (AMD EPYC), summing to 6.6 min.", "r²SCAN relaxation in a fixed cell, 2 runs (spin-polarised, cell with vacuum, 6 steps): 91 s (18 atoms, 81 k-points) and 3.0 min (36 atoms, 45 k-points) on 16 vCPUs (AMD EPYC).", "r²SCAN relaxation in a fixed cell, 2 runs (14 k-points, spin-polarised, cell with vacuum): 10 min (90 atoms, 6 steps) and 15 min (108 atoms, 8 steps) on 32 vCPUs (AMD EPYC).", "r²SCAN single point, 6 runs (spin-polarised): from 43 s (18 atoms, 676 k-points) to 4.8 min (18 atoms, 780 k-points) on 16 vCPUs (AMD EPYC), summing to 15 min.", "r²SCAN single point, 2 runs (spin-polarised, cell with vacuum): 8.9 min (90 atoms, 30 k-points) and 15 min (108 atoms, 20 k-points) on 32 vCPUs.", "Together these used 33 vCPU-hours.", "These runs were for 4 cuts of its faces together."]}}